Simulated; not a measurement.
{"material": "amorphous SiO₂/largely crystalline HfO₂ with an oxide layer of 75% Ti and 25% Hg", "family": "dipole layers between amorphous silica and largely crystalline hafnia", "design": {"dopant": "Ti", "codopant": "Hg", "share": 25}, "added_cations_1e14_per_cm2": {"Hg": 1.81, "Ti": 5.44}, "method": "Learned potentials made this structure. NEP89 quenched the two films, and PET-MAD relaxed them, and then, with every mass set to 25 u, melted the middle of the stack at 5000 K, held it at 3200 K for 4.5 ps, cooled it to 1400 K in 9 ps and then to 100 K, and relaxed it. r²SCAN at 500 eV (PAW, Γ point, dipole correction) then relaxed it for up to 12 steps, towards 0.12 eV/Å. Atoms tagged 0 stayed where the potentials put them, and those tagged 2 moved as one body. The undoped stacks' and crystalline oxides' values were calculated beforehand in the DFT code, with the same PAW files. A threshold shift is the vacuum step of a blank, which is the same stack with a layer of HfO₂, less this stack's.", "check_against_measurements": "This method missed its check: for six elements, differences between mean shifts were 0.32 V off, where 0.25 was allowed and predicting no change gives 0.44. That supports a large change's direction, and not its size. The other quantities are unchecked. No measured shift was compared for Hg. Measured with Ti alone, in other stacks: about +0.25 V for 1 nm of its oxide (Maeng et al., Applied Physics Letters 96, 082905, 2010).", "limits": "There is no silicon channel, gate metal or fixed charge, and the layer was put at the interface by hand. The potentials have no explicit long-range electrostatics. PET-MAD's energies favour large dipoles more than r²SCAN's do, so it probably exaggerates differences between layers. The slab's free faces can set its gap. The melt's height is fixed by an assumed volume for each oxide, which the added thickness mostly repeats.", "note": "This is one small glass. Its step scatters from glass to glass by 0.6 to 1.2 V, depending on the layer, so only the mean of many is a prediction. A state's shares are as the DFT code divides it among the atoms, and another division would give other shares.", "zero_of_the_shifts": "The blank only adds HfO₂ to HfO₂, which should shift nothing, yet its vacuum step lies 0.26 ± 0.05 V from that of the stack with no layer, for an unknown cause. So the zero of these shifts is unsure by about that much, and those from the blank were mostly more negative than the measured ones.", "threshold_shift_of_all_cells_V": {"mean": -0.39, "standard_error": 0.068, "cells": 112, "mean_from_the_stack_with_no_layer": -0.12}, "r2SCAN": {"vacuum_step_hafnia_less_silica_eV": -0.863, "slab_gap_eV": 2.346, "highest_filled_state_shares": {"O": 0.95, "Si": 0.0, "Hf": 0.05, "Hg": 0.0, "Ti": 0.0}, "lowest_empty_state_shares": {"O": 0.35, "Si": 0.02, "Hf": 0.0, "Hg": 0.33, "Ti": 0.3}, "threshold_shift_V": -0.228, "largest_force_left_eV_per_angstrom": 0.112, "dopants": {"Hg": {"effective_coordination_number": 3.56, "oxygen_bond_angstrom": 2.179, "share_of_its_oxygens_on_Si": 0.43, "share_of_its_oxygens_on_Hf": 0.71}, "Ti": {"effective_coordination_number": 4.48, "oxygen_bond_angstrom": 1.879, "share_of_its_oxygens_on_Si": 0.3, "share_of_its_oxygens_on_Hf": 0.7}}, "Si_O_Si_bridges": 43, "oxygens_on_one_Si": 11, "O_O_bonds": 0}, "structure_from_the_learned_potentials": {"cell_angstrom": [10.5, 10.5, 29.0], "elements": "O O O Si O O Si Si O O O O O O Si O O Si Si O O O Si O O Si Si Si Si O O O Si Si O O O O O O O O O Si O Si O O O O O O Si Si Si O Si O Si O Si O O Si O Si Si O O O O O O O Hf Hf O O O Hf O O O Hf O Hf Hf O O O O Hf O Hf O O Hf O Hf O Hf O O Hf O Hf O O O O O O Hf O O O O Hf Hf Hf O O O O O Hf O Hf O O O Hf Hf Hf O O Hf O Hf O O O O O Hg Ti O O O O Ti O Hg O O Ti Ti O O O O O Ti O O Ti", "tags": "0101010001001100011110011111000000101000011100110011001110000000111100112121111221111222211111112111122221221222211122112221111212112112212211211111111111111111111111", "positions_angstrom": [[1.491, 1.993, 8.87], [2.473, 4.086, 10.542], [9.067, 2.102, 5.365], [6.048, 9.47, 10.877], [9.126, 8.83, 7.522], [2.904, 6.151, 12.243], [10.117, 4.784, 8.246], [3.852, 3.66, 6.534], [1.049, 8.034, 7.589], [5.458, 8.334, 9.929], [8.272, 7.332, 5.522], [5.706, 0.946, 8.092], [7.446, 2.283, 9.636], [0.325, 10.191, 8.867], [5.2, 6.271, 7.148], [8.322, 10.027, 5.327], [3.523, 3.583, 8.094], [0.842, 0.839, 9.829], [2.89, 4.553, 12.09], [5.038, 8.926, 17.545], [10.176, 9.926, 11.654], [2.605, 4.09, 5.621], [10.39, 8.672, 8.525], [3.46, 1.49, 12.687], [0.012, 3.531, 15.094], [1.11, 2.824, 14.117], [9.836, 0.948, 12.312], [7.504, 7.88, 13.088], [1.323, 4.971, 5.996], [8.034, 4.657, 5.718], [4.728, 7.453, 6.142], [4.507, 6.543, 8.596], [7.152, 0.854, 8.843], [3.943, 8.838, 6.438], [2.881, 7.924, 10.357], [4.949, 4.838, 6.444], [9.853, 4.484, 9.816], [9.481, 3.463, 7.542], [6.614, 1.457, 5.646], [8.233, 0.871, 7.624], [0.058, 4.29, 5.256], [7.204, 10.222, 9.986], [3.82, 1.998, 10.078], [4.049, 7.942, 9.253], [1.112, 4.947, 7.624], [1.286, 8.006, 5.976], [1.804, 3.928, 13.106], [10.209, 1.627, 10.705], [4.82, 10.1, 6.011], [6.773, 6.34, 7.409], [8.765, 7.652, 12.104], [10.021, 7.919, 9.871], [9.26, 3.594, 5.925], [5.319, 1.043, 6.501], [2.71, 3.0, 9.35], [2.932, 8.748, 12.942], [3.489, 0.845, 11.238], [9.29, 6.03, 7.607], [9.034, 8.709, 5.898], [0.013, 8.662, 5.248], [8.076, 6.075, 6.525], [2.578, 8.879, 5.588], [1.52, 6.485, 5.499], [8.101, 0.973, 6.001], [7.451, 4.459, 17.457], [2.413, 7.628, 11.895], [10.04, 8.33, 11.448], [0.821, 7.585, 12.052], [3.565, 8.89, 8.017], [4.25, 2.17, 6.105], [2.076, 0.264, 10.748], [8.819, 0.254, 13.489], [6.86, 5.271, 23.045], [9.516, 8.27, 16.716], [4.148, 5.508, 23.145], [3.871, 10.01, 19.162], [2.842, 8.384, 18.535], [7.654, 3.578, 14.814], [2.084, 0.531, 19.62], [4.265, 1.606, 23.185], [8.172, 0.157, 23.187], [3.974, 10.435, 15.059], [0.067, 5.033, 21.06], [8.368, 5.514, 19.127], [2.296, 2.175, 15.015], [6.93, 7.199, 22.359], [1.366, 3.464, 21.576], [5.227, 7.221, 23.578], [10.446, 3.389, 23.164], [1.211, 1.996, 17.399], [7.677, 9.874, 17.127], [9.033, 3.298, 16.478], [9.945, 4.554, 17.963], [8.694, 8.617, 18.537], [8.174, 1.244, 20.781], [3.058, 7.936, 15.71], [9.523, 8.979, 22.98], [3.645, 3.653, 17.619], [3.899, 4.75, 19.457], [6.759, 6.468, 13.229], [0.199, 1.281, 18.934], [7.989, 7.957, 23.752], [8.276, 6.082, 21.214], [9.139, 5.008, 22.739], [5.656, 1.855, 21.752], [7.084, 2.057, 19.162], [2.679, 2.015, 22.103], [4.859, 5.296, 21.33], [10.069, 9.993, 18.979], [2.294, 4.921, 22.582], [2.943, 10.398, 23.344], [8.448, 8.912, 21.27], [6.35, 3.777, 21.597], [4.474, 4.244, 12.398], [3.346, 9.477, 21.062], [2.017, 3.808, 19.678], [10.222, 6.668, 23.225], [4.138, 8.835, 22.814], [6.237, 4.622, 13.561], [5.817, 0.138, 16.686], [4.596, 3.556, 23.659], [5.456, 10.416, 23.305], [7.984, 3.196, 22.643], [10.008, 6.931, 19.11], [7.384, 7.137, 18.771], [5.536, 4.056, 16.82], [5.371, 3.399, 19.615], [9.35, 1.7, 22.522], [6.351, 2.021, 17.289], [0.171, 0.251, 23.132], [4.749, 5.898, 18.049], [9.127, 9.825, 15.384], [6.792, 0.016, 21.679], [0.955, 5.518, 18.881], [6.364, 0.578, 14.765], [2.842, 7.249, 23.04], [1.652, 0.119, 21.611], [2.394, 6.275, 20.172], [1.258, 6.726, 21.833], [5.763, 8.67, 21.412], [0.258, 1.773, 20.965], [2.141, 6.015, 17.356], [0.8, 8.695, 21.948], [5.902, 0.331, 19.536], [0.726, 7.246, 16.48], [7.708, 1.767, 14.06], [7.464, 4.336, 11.515], [6.084, 2.398, 13.162], [3.882, 0.799, 17.554], [8.944, 2.1, 18.231], [3.825, 7.496, 17.382], [0.724, 9.571, 15.008], [5.657, 3.029, 10.858], [7.72, 3.817, 20.117], [4.824, 10.475, 11.147], [2.894, 2.182, 16.783], [4.641, 1.487, 14.148], [7.983, 8.482, 14.494], [8.69, 2.256, 12.345], [5.363, 5.13, 15.221], [8.79, 1.412, 15.65], [6.562, 8.961, 12.29], [8.661, 3.312, 10.734], [0.552, 1.588, 13.202], [4.665, 2.6, 15.532], [2.539, 9.308, 14.656]]}, "structure_after_r2SCAN": {"cell_angstrom": [10.5, 10.5, 29.0], "elements": "O O O Si O O Si Si O O O O O O Si O O Si Si O O O Si O O Si Si Si Si O O O Si Si O O O O O O O O O Si O Si O O O O O O Si Si Si O Si O Si O Si O O Si O Si Si O O O O O O O Hf Hf O O O Hf O O O Hf O Hf Hf O O O O Hf O Hf O O Hf O Hf O Hf O O Hf O Hf O O O O O O Hf O O O O Hf Hf Hf O O O O O Hf O Hf O O O Hf Hf Hf O O Hf O Hf O O O O O Hg Ti O O O O Ti O Hg O O Ti Ti O O O O O Ti O O Ti", "tags": "0101010001001100011110011111000000101000011100110011001110000000111100112121111221111222211111112111122221221222211122112221111212112112212211211111111111111111111111", "positions_angstrom": [[1.491, 1.993, 8.87], [2.495, 4.075, 10.53], [9.067, 2.102, 5.365], [6.072, 9.44, 10.852], [9.126, 8.83, 7.522], [2.919, 6.11, 12.25], [10.117, 4.784, 8.246], [3.852, 3.66, 6.534], [1.049, 8.034, 7.589], [5.469, 8.324, 9.893], [8.272, 7.332, 5.522], [5.706, 0.946, 8.092], [7.447, 2.276, 9.634], [0.324, 10.19, 8.841], [5.2, 6.271, 7.148], [8.322, 10.027, 5.327], [3.523, 3.583, 8.094], [0.866, 0.817, 9.81], [2.921, 4.515, 12.078], [5.093, 8.736, 17.413], [10.199, 9.877, 11.609], [2.605, 4.09, 5.621], [10.39, 8.672, 8.525], [3.489, 1.449, 12.641], [0.066, 3.429, 15.05], [1.168, 2.74, 14.079], [9.864, 0.89, 12.283], [7.507, 7.814, 13.055], [1.323, 4.971, 5.996], [8.034, 4.657, 5.718], [4.728, 7.453, 6.142], [4.507, 6.543, 8.596], [7.152, 0.854, 8.843], [3.943, 8.838, 6.438], [2.883, 7.888, 10.347], [4.949, 4.838, 6.444], [9.886, 4.474, 9.815], [9.481, 3.463, 7.542], [6.614, 1.457, 5.646], [8.233, 0.871, 7.624], [0.058, 4.29, 5.256], [7.224, 10.205, 9.969], [3.823, 1.975, 10.051], [4.048, 7.936, 9.248], [1.112, 4.947, 7.624], [1.286, 8.006, 5.976], [1.854, 3.865, 13.09], [10.23, 1.59, 10.69], [4.82, 10.1, 6.011], [6.773, 6.34, 7.409], [8.772, 7.605, 12.07], [10.044, 7.882, 9.851], [9.26, 3.594, 5.925], [5.319, 1.043, 6.501], [2.716, 2.986, 9.343], [2.953, 8.715, 12.897], [3.51, 0.809, 11.194], [9.29, 6.03, 7.607], [9.034, 8.709, 5.898], [0.013, 8.662, 5.248], [8.076, 6.075, 6.525], [2.578, 8.879, 5.588], [1.52, 6.485, 5.499], [8.101, 0.973, 6.001], [7.513, 4.31, 17.384], [2.423, 7.579, 11.882], [10.056, 8.28, 11.43], [0.83, 7.53, 12.041], [3.565, 8.89, 8.017], [4.25, 2.17, 6.105], [2.104, 0.216, 10.702], [8.85, 0.17, 13.444], [6.911, 5.073, 22.942], [9.588, 8.154, 16.651], [4.199, 5.31, 23.042], [3.924, 9.827, 19.069], [2.905, 8.2, 18.426], [7.7, 3.477, 14.742], [2.174, 0.376, 19.522], [4.315, 1.408, 23.081], [8.223, -0.041, 23.084], [4.009, 10.336, 15.005], [0.11, 4.833, 20.954], [8.434, 5.344, 19.054], [2.371, 2.077, 14.94], [6.98, 7.001, 22.255], [1.417, 3.266, 21.472], [5.277, 7.023, 23.474], [10.496, 3.191, 23.061], [1.279, 1.791, 17.285], [7.756, 9.751, 17.088], [9.077, 3.162, 16.418], [10.008, 4.38, 17.881], [8.77, 8.453, 18.495], [8.224, 1.05, 20.684], [3.065, 7.821, 15.618], [9.573, 8.781, 22.877], [3.697, 3.479, 17.552], [3.941, 4.58, 19.378], [6.775, 6.398, 13.2], [0.28, 1.1, 18.837], [8.039, 7.759, 23.648], [8.326, 5.883, 21.11], [9.189, 4.81, 22.635], [5.706, 1.657, 21.648], [7.167, 1.88, 19.067], [2.729, 1.817, 21.999], [4.909, 5.098, 21.227], [10.189, 9.805, 18.904], [2.345, 4.723, 22.478], [2.994, 10.2, 23.241], [8.498, 8.714, 21.166], [6.401, 3.579, 21.493], [4.515, 4.211, 12.352], [3.392, 9.28, 20.956], [2.066, 3.629, 19.579], [10.272, 6.47, 23.121], [4.188, 8.637, 22.711], [6.281, 4.544, 13.541], [5.889, -0.012, 16.636], [4.646, 3.358, 23.556], [5.507, 10.218, 23.201], [8.034, 2.998, 22.54], [10.078, 6.767, 19.04], [7.466, 6.97, 18.673], [5.592, 3.924, 16.778], [5.437, 3.235, 19.518], [9.4, 1.502, 22.418], [6.426, 1.884, 17.201], [0.221, 0.053, 23.028], [4.802, 5.728, 17.972], [9.163, 9.723, 15.354], [6.843, -0.182, 21.575], [1.018, 5.348, 18.768], [6.399, 0.464, 14.718], [2.892, 7.051, 22.937], [1.702, -0.079, 21.508], [2.448, 6.095, 20.064], [1.308, 6.528, 21.73], [5.813, 8.472, 21.308], [0.309, 1.58, 20.863], [2.206, 5.836, 17.246], [0.85, 8.497, 21.844], [5.97, 0.135, 19.401], [0.786, 7.108, 16.438], [7.729, 1.669, 14.013], [7.533, 4.295, 11.512], [6.113, 2.305, 13.111], [3.967, 0.64, 17.479], [9.031, 1.938, 18.154], [3.888, 7.319, 17.265], [0.765, 9.515, 14.987], [5.679, 2.989, 10.854], [7.79, 3.625, 20.024], [4.854, 10.455, 11.108], [2.962, 2.016, 16.714], [4.674, 1.379, 14.101], [7.992, 8.406, 14.461], [8.71, 2.186, 12.319], [5.42, 5.036, 15.196], [8.828, 1.299, 15.586], [6.564, 8.897, 12.258], [8.711, 3.28, 10.729], [0.593, 1.525, 13.152], [4.734, 2.496, 15.465], [2.56, 9.233, 14.625]]}, "run_times": ["melt and quench of 2 cells with the learned potential PET-MAD, 64 runs (166 atoms): 3,304 to 5,383 s each on 4 vCPUs (AMD EPYC, Intel Xeon).", "r²SCAN relaxation, 123 runs (166 atoms): 114 to 1,283 s each on 16 vCPUs (AMD EPYC, Intel Xeon).", "HSE06 single point, 4 runs (166 atoms): 434 to 530 s each on 16 vCPUs (AMD EPYC)."]}